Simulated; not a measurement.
{"formula": "NaBi2Sb3O11", "space_group": "Pn-3", "property": "Bader charges", "method": {"name": "r²SCAN, with Bader's analysis of the density", "program": "our DFT code", "known_error": "In our tests on over 100 crystals, our DFT code's and VASP's mean charges of an element differed by 0.01 e in the median, and by about 0.3 e at most, in perchlorates, where our DFT code's match a calculation with all the electrons."}, "notes": ["Sites are numbered by element in the order of the structure's list, and are given only where an element's atoms differ by 0.05 e or more.", "A Bader charge is not an oxidation state: in a salt it's usually smaller, and in an alloy it also counts how the atoms share the space.", "Our own script averages the atoms' charges, and gives any maximum of the density on a bond between two like atoms of a non-metal or metalloid to those atoms.", "The values leave out spin–orbit coupling."], "structure": {"origin_choice": 2, "cell": {"a": 9.526}, "sites": [["Na", "4b", 0, 0, 0], ["Bi", "8e", 0.3764, 0.3764, 0.3764], ["Sb", "12g", 0.0892, 0.75, 0.25], ["O", "8e", 0.1478, 0.1478, 0.1478], ["O", "12f", 0.6132, 0.25, 0.25], ["O", "24h", 0.04, 0.0898, 0.7505]], "relaxed_in": "r²SCAN", "starting_structure": "a measured one from the Crystallography Open Database"}, "values": {"mean_charges_e": {"Na": 0.89, "Bi": 1.99, "Sb": 3.08, "O": -1.28}, "charges_of_unlike_sites_e": {"O1": -1.22, "O2": -1.29, "O3": -1.3}, "mean_basin_volumes_Å3": {"Na": 8.1, "Bi": 18.4, "Sb": 8.9, "O": 13.1}}, "ground_state": {"method": "r²SCAN", "program": "our DFT code", "energy_above_hull_meV_per_atom": 0, "magnetic_order": "none"}, "notes_on_the_results": {"notes": ["The remaining notes are on the crystal's structure and ground state.", "Without spin–orbit coupling, a wide gap in r²SCAN of an oxide of Bi is typically within about 10% of the measured edge of absorption."]}, "run_times": {"this_property": ["Our DFT code, r²SCAN single point with Bader charges (68 atoms, 54 k-points): 61 s on 16 vCPUs (Intel Xeon)."]}}